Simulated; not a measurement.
{"material": "amorphous Hf₄₄Sc₄₄Y₁₂ oxide", "nominal_atomic_percent": {"Hf": 16.18, "O": 63.24, "Sc": 16.18, "Y": 4.41}, "how_its_cells_were_made": "The learned potential PET-MAD-S 1.6 cooled 6 melts of about 99 atoms (starting temperature 3800 to 4500 K) at 96 to 280 K/ps, with its pressure corrected to DFT's, to 45% of their starting temperature, and then to 300 K in a few ps. VASP, in r²SCAN+rVV10 without spin, then relaxed each glass's atoms and volume at 0 K. Springs kept the hot anions from pairing. So fast a quench leaves more disorder than a real glass has, and the composition may really crystallise or unmix.", "cell": "Number 4 of 6. One cell's values scatter about the glass's.", "atoms_in_the_cell": {"Hf": 16, "O": 62, "Sc": 16, "Y": 4}, "structure": {"method": "A learned potential's quench, last relaxed in r²SCAN+rVV10 by our DFT code.", "cubic_cell_side_angstrom": 10.813, "positions_angstrom": {"Hf": [[2.45, 8.02, 1.92], [5.79, 3.08, 4.87], [5.93, 6.0, 7.25], [10.7, 10.43, 0.26], [8.51, 4.14, 7.25], [0.54, 5.07, 2.99], [5.72, 1.46, 8.14], [10.48, 9.89, 7.87], [6.18, 4.61, 10.26], [0.11, 6.36, 6.83], [2.88, 0.99, 6.69], [5.29, 9.65, 5.28], [8.13, 7.88, 5.13], [1.69, 5.0, 10.34], [8.22, 0.53, 6.14], [8.63, 10.39, 2.85]], "O": [[9.77, 1.0, 7.67], [2.55, 5.08, 3.34], [4.98, 2.16, 3.21], [4.34, 1.1, 0.58], [4.68, 2.27, 6.49], [9.23, 2.89, 5.8], [6.74, 0.6, 9.8], [0.39, 5.32, 4.97], [2.14, 9.54, 3.16], [3.35, 8.59, 8.81], [9.59, 8.53, 3.69], [8.93, 6.29, 6.28], [9.21, 10.19, 9.57], [1.29, 7.69, 5.9], [4.22, 7.18, 2.55], [1.71, 6.23, 8.33], [2.35, 2.29, 2.69], [7.36, 9.77, 4.61], [3.64, 0.82, 8.59], [9.42, 3.46, 9.01], [10.3, 1.61, 10.63], [5.14, 3.04, 9.35], [10.48, 7.88, 8.19], [7.57, 3.08, 10.69], [1.08, 9.9, 9.38], [3.96, 8.2, 5.44], [3.2, 4.1, 0.49], [10.68, 4.38, 7.26], [7.37, 5.18, 8.61], [1.28, 10.43, 6.64], [6.14, 8.21, 0.06], [9.51, 5.67, 2.28], [4.1, 5.89, 6.47], [0.91, 7.06, 2.78], [8.36, 1.47, 2.18], [7.12, 1.61, 4.87], [1.52, 2.37, 6.6], [5.03, 9.79, 3.35], [7.49, 2.22, 7.66], [1.81, 0.65, 0.52], [5.57, 4.08, 1.34], [10.76, 6.18, 10.49], [2.61, 6.76, 0.1], [10.62, 0.14, 2.25], [6.87, 10.28, 1.65], [3.71, 0.15, 5.17], [1.81, 3.28, 9.29], [5.07, 4.8, 3.91], [9.06, 9.22, 1.11], [9.19, 9.38, 6.37], [5.03, 6.02, 9.15], [7.41, 3.84, 3.55], [6.67, 4.47, 6.21], [0.77, 8.59, 0.74], [7.02, 7.29, 3.42], [7.41, 5.72, 0.63], [6.46, 7.72, 6.33], [6.26, 10.69, 6.9], [3.72, 9.18, 0.76], [9.53, 0.49, 4.55], [0.58, 4.06, 1.05], [10.68, 3.12, 3.45]], "Sc": [[3.01, 10.37, 10.14], [0.65, 2.03, 1.73], [8.77, 2.48, 3.83], [7.44, 9.65, 10.63], [10.02, 7.56, 1.83], [0.27, 2.6, 8.33], [3.85, 6.27, 4.38], [0.31, 3.41, 5.45], [4.36, 7.58, 10.2], [3.44, 2.45, 10.23], [2.97, 7.52, 7.07], [6.76, 5.36, 2.57], [3.79, 3.75, 2.44], [5.79, 8.49, 2.13], [1.05, 7.74, 9.65], [8.57, 1.61, 9.5]], "Y": [[3.51, 0.42, 2.62], [0.6, 9.52, 4.63], [6.36, 1.81, 1.29], [9.27, 4.61, 0.23]]}}, "density": {"method": "The volume that VASP's r²SCAN+rVV10 gave after the learned potential's quench.", "known_error": "It was 4% from the measured density (root mean square) in 45 oxide glasses and dense films.", "g_per_cm3": 6.47}, "thermal_conductivity": {"method": "Calculated by the harmonic theory of Allen and Feldman, in r²SCAN+rVV10 without spin, by our plane-wave PAW DFT code. That relaxed the cell's atoms again at its volume, to 0.003 eV/Å, and found its force constants by perturbation theory, at 500 eV and Γ. They were interpolated to 4×4×4 wavevectors, with the long-ranged forces of the Born charges. A mode's diffusivity sums its couplings to the others by the heat flux, and we gave that sum's delta function a Gaussian's standard deviation of 1.2 meV, which is four spacings of the lower half of the modes. The modes have Bose–Einstein statistics, and the structure is frozen at every temperature. Anharmonicity, the long free paths of sound waves, any electrons' heat and a film's interfaces are left out.", "known_error": "It usually reads low, and it failed its check on films. For about 55 bulk oxide glasses at room temperature, it gave a median 0.8 of the measured value, and 0.65 to 1.1 for eight in ten. About a quarter of those were measured as diffusivities, which we multiplied by our own heat capacities. For 19 oxide and nitride films the median was 0.8 too, but that range was 0.5 to 1.6, and it predicted the changes between one laboratory's films no better than assuming none. In–Zn and In–Ga–Zn oxides read 0.45 to 0.75, and no oxide of Hf or Zr could be checked. Other temperatures are nearly unchecked, and the cold values can be much lower still, as Si₃N₄'s was at 100 K.", "at_300_k_w_per_m_k": 0.869, "along_x_y_and_z_at_300_k_w_per_m_k": [0.89, 0.855, 0.861], "by_temperature_w_per_m_k": {"100 K": 0.414, "150 K": 0.587, "200 K": 0.716, "250 K": 0.806, "300 K": 0.869, "400 K": 0.946, "500 K": 0.988, "600 K": 1.01}}, "dielectric_response": {"method": "Perturbation theory in r²SCAN+rVV10 by our DFT code, on a shifted 2×2×2 mesh, with the ions' part from the harmonic modes at Γ. One soft mode can dominate that part in a cell.", "known_error": "These weren't themselves checked against measurements. In 356 oxide cells both constants were a median 2% above those of a method in VASP, whose static constant erred by about 25% against measured oxides. That one was 1.6 to 1.8 times too high for five of nine films with much La or Zr, and only 0.4 to 0.6 of the four highest measured constants, those of Nb₂O₅, SrTa₂O₆, LaLuO₃ and a bismuth borate.", "electronic_dielectric_constant": 4.17, "static_dielectric_constant": 19.6, "mean_born_charges_e": {"Hf": 4.94, "O": -2.47, "Sc": 3.66, "Y": 3.9}}, "notes_on_the_results": {"remarks": ["2 of the 6 melts showed Bragg peaks at first, and ended amorphous only when cooled again, faster."]}, "run_times": ["r²SCAN+rVV10 relaxation, perturbation theory with a field and Allen–Feldman sums in our DFT code (98 atoms): 669 s on 16 vCPUs (AMD EPYC)."]}